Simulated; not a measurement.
{"title": "A matched pair for the selective deposition of HfO₂: HfCl₄, with no inhibitor, on Cu(111) and on SnO₂", "precursor": "HfCl₄ [hafnium tetrachloride]", "series": ["Selective deposition: each precursor, with no inhibitor, on two surfaces. The first is bare Cu(111), and the second is hydroxylated rutile SnO₂(110), with 4.7 terminal OH and 4.7 bridging OH per nm²", "Selective deposition: HfCl₄ [hafnium tetrachloride], with no inhibitor, on two surfaces. The first is bare Cu(111), and the second is each member in turn"], "method": "Plane-wave PAW DFT, on periodic slabs. Learned potentials quenched any glass and proposed the poses and paths, and r²SCAN+rVV10 refined the lowest, so it gives the structures, bond lengths and charges. The other functionals' energies are single points on those structures, with hybrids only where the slab has a gap. A lower pose or path may exist, and only a few sorts of first reaction were searched.", "known_errors": "Such calculations failed our test of whether they predict a measured selectivity. A kinetic rule, which we fixed beforehand, turned their energies into a call of growth on one surface, on the other, or with no selectivity. It was right for 22 of 50 published cases (44%), where always saying “no selectivity” is right for 25. Of the 25 selective cases it got 6 and had 3 backwards, and it called 9 of the other 25 selective. Where all the functionals agreed it was right for 19 of 38. On 24 further cases it got 11, as does that same guess. This tests the slabs, the energies and that rule together, and says nothing of any one energy's accuracy. The simpler comparisons of rates that are given here weren't tested themselves, and neither they nor the methods' agreement should be read as a forecast of whether or where a film grows. Each surface is one small, ideal patch, which is taken to stay as it is. A rate is that of the most reactive site that was found, however scarce, so a face with few such sites can seem as reactive as one with many. Steps, grain boundaries, dirt, later reactions, the precursor's decomposition in the gas and the growth of nuclei are left out, so a ratio of first steps' rates isn't a film's selectivity. This method's transition states missed our check against measurements: r²SCAN+rVV10 put 18 of 19, mostly of small molecules on silicon and metals, lower against the gas than experiments do, and was off by 0.38 eV on average (76% of their mean size, or 3.7 decades in a rate at 250 °C), and rev-vdW-DF2 by 0.30 eV (59%). A second check judged r²SCAN+rVV10's mean errors by pass marks that we fixed beforehand. Its measurements are mostly of small molecules, and its desorptions mostly of weakly bound ones, near 200 K. The 55 free-energy barriers to desorption from metals were 22% off, mostly too high, which passes, but is no better than guessing one value for all (rev-vdW-DF2 was 30% off, mostly too low, and misses). Without Au and Ag r²SCAN+rVV10's error is 32%, which would miss. The 31 on bare oxides and graphite were 18% off, which passes (rev-vdW-DF2 was 29% off, and misses). The 20 prefactors of desorption were 1.5 decades off, mostly too high, which only just passes, but is no better than guessing one value for all. The 16 free-energy barriers to a first reaction on metals were 26% off, mostly too low, which misses (rev-vdW-DF2 was 26% off, mostly too low, and misses). The 14 free-energy barriers to a layer's decomposition on metals were 51% off, mostly too high, which misses, and is no better than guessing one value for all (rev-vdW-DF2 was 50% off, and misses). The worst was four times too high, in a perfect layer that left its fragments no free site, and 3 more layers gave no value. The 10 chances that a precursor reacts at a collision were 4.2 decades off, too high in 8, which misses, and is no better than guessing one value for all (rev-vdW-DF2 was 4.0 decades off, too high in 8, and misses). About half of those references are our estimates from the dose that saturates a face, whereas the calculation is for its best site. The 12 chances that H₂ or CH₄ reacts at a collision with a metal were 1.6 decades off, too high in 12, which passes (rev-vdW-DF2 was 1.0 decades off, too high in 10, and passes). The 43 full layers' densities were 27% off, which misses. On metals the outcome was right for 42 of 43 molecules that react on heating, and 18 of 27 that leave whole, which misses. Another 5 of its slowest cases hadn't ended. No rate was checked for a precursor of Mo, Ru or Hf, on a native oxide, or for any precursor on a layer.", "definitions": "Energies are electronic ones, in eV, with no zero-point term. A binding energy, a top and a reaction energy count from the surface and the molecule apart, and are negative where they lie lower. A reaction's top is its highest saddle, or what stands in for one, and its products may lie higher still. Its barrier is that top above the whole molecule's bound state, as it's given. No barrier was searched between that state and the gas or a path's start, so the desorption barrier is taken as the binding's size. A reaction's values are those of the site where its path was followed, and its product may lie lower at another. A table of the fastest reaction's rates takes each method's own fastest at each temperature. A star marks what is bound to the surface, and ·H a molecule or ligand that has taken up a hydrogen.", "rates": {"about": "Rates are by transition-state theory, from each named method's energies on r²SCAN+rVV10's structures, with a value for each temperature. The spread is the range of the methods' logarithms. rev-vdW-DF2 and optB88-vdW are close kin, so their agreement shows little. Gases are ideal, with their translation, rigid rotation, symmetry number and spin. Calculated vibrations are r²SCAN+rVV10's harmonic ones, of the whole molecule and of the surface's light atoms that it engages. A small imaginary one counts as real, and any under 50 cm⁻¹ is raised to that. Every site is taken to cover 0.2 nm², to match the calculated one, to ignore its neighbours and to trap each molecule that strikes it while it's empty. Desorption follows from that by detailed balance. “At once” marks a constant over kT/h, about 10¹³ s⁻¹, where this theory fails and no spread is given. A reaction's rate is how fast an unreacted site is converted for good, if that were its only reaction. A product can fall back until its by-product leaves, or until a further step uses it up, which is assumed to take a second. Only the time that a site spends unreacted is counted, so a rate can exceed that step's. The rate includes the wait for a molecule, so it can't exceed the collisions, and methods that all reach that limit may still differ on the barrier. Tunnelling, other conformers and a weakly bound molecule's free gliding are left out, so the spread isn't the whole error. These are single steps on an ideal face, and not rates of growth.", "celsius": [150, 250, 350], "pressures_Pa": {"precursor": 10}}, "surfaces": {"Cu(111)": {"is": "bare Cu(111)", "work_function_eV": {"r²SCAN+rVV10": 4.93}}, "SnO₂": {"is": "hydroxylated rutile SnO₂(110), with 4.7 terminal OH and 4.7 bridging OH per nm²", "note": "Binding on this face changes with the number of layers. On the bare slab, split water is bound about 0.1 eV (6%) more weakly than with five or six.", "slab's_band_edges_from_the_vacuum_eV": {"r²SCAN+rVV10": {"highest_filled": -7.49, "lowest_empty": -5.2}, "HSE06-D3(BJ)": {"highest_filled": -8.39, "lowest_empty": -5.0}}}}, "precursor_on_the_clean_surfaces": {"Cu(111)": {"cell": "0.88 nm², 64 atoms before the gas, 4×4 k-points and 510 eV", "whole_molecule": {"held_by": "4 bonds between its Hf and the face's Cu and 3 bonds between its Cl and the face's Cu", "shortest_distances_Å": {"its Hf to the face's Cu": 2.51, "its Cl to the face's Cu": 2.43}, "its_most_stretched_bond": "Hf–Cl, by 8%", "bader_charge_of_the_bound_molecule_e": -0.3, "binding_energy_eV": {"r²SCAN+rVV10": -1.24, "rev-vdW-DF2": -0.72, "optB88-vdW": -0.78, "spread": "0.52 eV (42%)"}, "vibrations": "calculated", "desorption": {"log10_prefactor_per_second_at_250_C": 16.5, "log10_rate_constant_per_second": {"r²SCAN+rVV10": [3.0, 5.6, 7.4], "rev-vdW-DF2": [9.2, 10.6, 11.6], "optB88-vdW": [8.5, 10.1, 11.1], "spread": [6.2, 5.0, 4.2]}}}, "fastest_reaction_by_r²SCAN+rVV10_at_250_C": {"equation": "HfCl₄ → HfCl₃* + Cl*", "doubts": ["Some of these results are doubtful; see the notes after them."], "sort": "scission of its Hf–Cl bond", "lengths_at_its_top_Å": {"Hf–Cl, parting": 2.95}, "bader_charge_of_the_gas's_atoms_at_its_end_e": -0.21, "barrier_eV": {"r²SCAN+rVV10": 0.13, "rev-vdW-DF2": 0.08, "optB88-vdW": 0.08, "spread": "0.05 eV (38%)"}, "top_eV": {"r²SCAN+rVV10": -1.11, "rev-vdW-DF2": -0.64, "optB88-vdW": -0.7, "spread": "0.47 eV (42%)"}, "reaction_energy_eV": {"r²SCAN+rVV10": -1.19, "rev-vdW-DF2": -0.71, "optB88-vdW": -0.77, "spread": "0.48 eV (40%)"}, "vibrations": "calculated", "log10_prefactor_per_second_at_250_C": 12.8, "notes_on_the_results": {"doubts": ["By r²SCAN+rVV10 at 250 °C its product mostly falls back, so its rate rests on the assumed further step, and would be higher if that is quicker, as when its parts move apart on the metal or one of them desorbs."]}}, "log10_rate_of_the_fastest_reaction_per_site_per_second": {"r²SCAN+rVV10": [0.0, -1.4, -3.1], "rev-vdW-DF2": [-4.6, -6.1, -7.0], "optB88-vdW": [-3.9, -5.5, -6.5], "spread": [4.6, 4.7, 3.9]}}, "SnO₂": {"cell": "1.29 nm², 180 atoms before the gas, 1×1 k-points and 540 eV", "whole_molecule": {"held_by": "2 bonds between its Hf and the face's O and 3 hydrogen bonds between its Cl and the face's H", "shortest_distances_Å": {"its Hf to the face's O": 2.2, "its Cl to the face's H": 2.04}, "its_most_stretched_bond": "Hf–Cl, by 9%", "bader_charge_of_the_bound_molecule_e": -0.05, "binding_energy_eV": {"r²SCAN+rVV10": -1.91, "rev-vdW-DF2": -1.42, "optB88-vdW": -1.66, "HSE06-D3(BJ)": -2.13, "ωB97M-V": -2.15, "spread": "0.73 eV (38%)"}, "vibrations": "calculated", "desorption": {"log10_prefactor_per_second_at_250_C": 16.8, "log10_rate_constant_per_second": {"r²SCAN+rVV10": [-4.9, -0.7, 2.0], "rev-vdW-DF2": [0.9, 3.9, 6.0], "optB88-vdW": [-2.0, 1.6, 4.0], "HSE06-D3(BJ)": [-7.5, -2.9, 0.3], "ωB97M-V": [-7.8, -3.1, 0.1], "spread": [8.7, 7.0, 5.9]}}}, "fastest_reaction_by_r²SCAN+rVV10_at_250_C": {"equation": "O–H* + HfCl₄ → O–HfCl₃* + HCl", "sort": "exchange of its Cl with the face's O–H", "lengths_at_its_top_Å": {"O–H, parting": 1.08, "H–Cl, forming": 1.7, "Hf–O, forming": 2.04}, "barrier_eV": {"r²SCAN+rVV10": 0.88, "rev-vdW-DF2": 0.74, "optB88-vdW": 0.79, "HSE06-D3(BJ)": 0.86, "spread": "0.14 eV (16%)"}, "top_eV": {"r²SCAN+rVV10": -1.03, "rev-vdW-DF2": -0.68, "optB88-vdW": -0.88, "HSE06-D3(BJ)": -1.27, "spread": "0.59 eV (57%)"}, "reaction_energy_with_the_by_product_in_the_gas_eV": {"r²SCAN+rVV10": -0.77, "rev-vdW-DF2": -0.49, "optB88-vdW": -0.65, "HSE06-D3(BJ)": -1.0, "spread": "0.51 eV (66%)"}, "desorption_barrier_of_the_by_product_eV": {"r²SCAN+rVV10": 0.42, "rev-vdW-DF2": 0.37, "optB88-vdW": 0.43, "HSE06-D3(BJ)": 0.41, "spread": "0.06 eV (14%)"}, "vibrations": "calculated", "log10_prefactor_per_second_at_250_C": 11.9}, "log10_rate_of_the_fastest_reaction_per_site_per_second": {"r²SCAN+rVV10": [2.3, 3.8, 4.1], "rev-vdW-DF2": [3.8, 4.1, 4.0], "optB88-vdW": [3.4, 4.1, 4.1], "HSE06-D3(BJ)": [2.5, 3.9, 4.1], "spread": [1.5, 0.3, 0.1]}}}, "comparison": {"about": "These are calculated steps on ideal slabs, and no forecast of whether or where a film grows, even where the methods agree. A rule that we built on such steps called 22 of 50 published cases of selective deposition rightly (44%), where always saying “no selectivity” gets 25. What follows comes from the same states as the rates above. The precursor's uptake is how often an empty site gains it for at least a second. Where the bound molecule stays that long, every collision is assumed to count, less any that a calculated saddle before that state turns back. Otherwise it's the collisions times the chance of its likeliest reaction that leaves its central atom there. It has a range where a product can fall back or carry that atom off, or where the whole molecule, if it ignored its neighbours, would fill most sites but leaves within a second, as the further step that uses that state up takes a second or no time. Where r²SCAN+rVV10 has a by-product leave within that second, its calculated exit is the further step, and gives no range.", "log10_of_the_precursor's_uptake_on_Cu(111)_over_that_on_SnO₂": {"r²SCAN+rVV10": ["-3.0 to 0.0", "-5.5 to 0.0", "-7.2 to 0.0"], "rev-vdW-DF2": ["-8.8 to 0.0", "-10.2 to 0.0", "-11.0 to 0.0"], "optB88-vdW": ["-8.1 to 0.0", "-9.6 to 0.0", "-10.6 to 0.0"], "spread": [5.8, 4.7, 3.8]}, "at_250_C": "By r²SCAN+rVV10, on Cu(111) the precursor is taken up by reacting (HfCl₄ → HfCl₃* + Cl*), at about 10^-1 s⁻¹, or at about 10^4 s⁻¹ if that product, which can fall back, is used up at once. On SnO₂ the precursor binds by 1.9 eV and stays, and is assumed to be taken up at every collision, which is an upper limit, as any barrier on its way in is left out. Its calculated uptake is left undecided between the two by all 3 methods."}, "run_times": {"about": "Measured hours of all the calculations that this pair draws on, most of which other records share. A card is a GPU.", "programs": ["dft", "dft", "PET-MAD-S 1.6.0", "simple-dftd3 1.7"], "r²SCAN+rVV10": {"core_hours": 124.6}, "rev-vdW-DF2": {"core_hours": 11.6}, "optB88-vdW": {"core_hours": 11.22}, "HSE06-D3(BJ)": {"core_hours": 37.85}, "ωB97M-V": {"core_hours": 12.52}, "searches, and other runs": {"core_hours": 59.42, "card_hours": 0.04}}}